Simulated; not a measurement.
{"formula": "Rh7Bi4S4", "space_group": "C2/m", "property": "surface energy and work function", "of": {"face": "(2 0 -1)", "termination": "half a plane of Rh, with Bi at 1.06 Å beneath it as cut"}, "method": {"name": "r²SCAN on a slab", "program": "dft", "known_error": "In our r²SCAN tests, work functions were 0.2 eV too low on average and up to 0.7 (37 faces of 16 crystals), and five elements' mean surface energies within 21% of measurement; compounds' are untested."}, "notes": ["The surface stress is rough: in our test on one face of a metal, it went from 0.8 to 1.9 N/m with the mesh and the thickness.", "The cut leaves half of one plane on each side, and a face that ends in a whole plane can have very different values.", "The cut breaks 11.8 Rh–Bi (2.73 to 3.04 Å), 3.9 Rh–Rh (2.92 Å) and 3.9 Rh–S (2.33 Å) bonds per nm², for the two new faces together.", "The slab is bare and stoichiometric. A learned potential (PET-OMat) chose its cut and starting positions, from which r²SCAN relaxed it, with its middle held. A reconstruction may have been missed, and no other thickness was tried.", "The values leave out spin–orbit coupling."], "structure": {"cell": {"a": 11.505, "b": 7.973, "c": 7.903, "beta": 127.24}, "sites": [["Rh", "2a", 0, 0, 0], ["Rh", "4f", 0.25, 0.25, 0.5], ["Rh", "4h", 0, 0.1888, 0.5], ["Rh", "4i", 0.4763, 0, 0.1574], ["Bi", "4i", 0.247, 0, 0.7507], ["Bi", "4i", 0.3097, 0, 0.3061], ["S", "8j", 0.0063, 0.2125, 0.2124]], "relaxed_in": "r²SCAN", "starting_structure": "a calculated one from the Materials Cloud three-dimensional crystals database, as copied in the data set Massive Atomic Diversity", "slab": {"atoms": 60, "thickness_A": 11.4, "surface_cell": {"a": 7.97, "b": 12.73, "gamma": 90.0}}}, "values": {"surface_energy_J_per_m2": 0.89, "work_function_eV": 4.4, "tensile_surface_stress_averaged_over_directions_N_per_m": 2.5, "outer_atoms_move_out_from_slab_middle_A": {"Rh": -0.4}}, "ground_state": {"method": "r²SCAN", "program": "dft", "energy_above_hull_meV_per_atom": 8, "magnetic_order": "none"}, "notes_on_the_results": {"notes": ["Another cut of this face gives 0.92 J/m², as the mean of its two sides."]}, "run_times": {"this_property": ["The learned potential PET-OMat, first guess at the structure, which DFT may not use (15 atoms): 9 s on 4 vCPUs (AMD EPYC).", "The learned potential PET-OMat, screening and relaxations of candidate slabs, 3 runs (at most 112 atoms): from 1.8 min (1 face) to 5.3 min (12 faces) on 16 vCPUs (AMD EPYC), summing to 9.2 min.", "r²SCAN relaxation in a fixed cell, 6 runs (cell with vacuum): from 74 s (30 atoms, 25 k-points, 8 steps) to 6.7 min (60 atoms, 18 k-points, 13 steps) on 16 vCPUs (AMD EPYC), summing to 19 min.", "r²SCAN single point, 12 runs: from 36 s (15 atoms, 768 k-points) to 3.0 min (60 atoms, 32 k-points, cell with vacuum) on 16 vCPUs (AMD EPYC), summing to 21 min.", "Together these used 13 vCPU-hours.", "These runs were for 6 cuts of its faces together."]}}